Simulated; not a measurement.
{"formula": "Sc5GaSn3", "space_group": "P6_3/mcm", "property": "relaxed structure and formation energy", "method": {"name": "r²SCAN", "program": "dft", "known_error": "On alloys and other crystals with few anions or none in our tests, it missed measured formation enthalpies by 0.05 eV per atom and volumes by 1.5% on average. Its competing phases and elements may have used any of our builds. Put on one zero, their energies agreed within 0.13 meV per atom in nine of ten, but about one magnetic run in fifty ended in another state."}, "notes": ["A learned potential took the relaxation's first steps, and DFT finished it. No distortion of lower symmetry was looked for, except any that an order of spins or orbitals brings, so the crystal may be unstable against one.", "The values with spin–orbit coupling rest on a further run, with no atom moved and the spins started along c. All the others leave it out.", "The hull is built from a list of measured and predicted phases of these elements, in the same method. Most of those were relaxed by a learned potential and then loosely by DFT, which in a few left the potential's cell as it was.", "In our tests the cohesive energies of 22 transition metals missed by 0.4 eV per atom on average, and a compound carries its elements' errors in proportion.", "The states at the Fermi level are averaged over about 0.1 eV.", "A label such as Sc1 counts that element's sites, in the structure's order.", "The formation energy is relative to hcp Sc (ferromagnetic in r²SCAN, unlike the real metal; the moments lower that metal by about 40 meV per Sc atom), α-Ga and grey Sn.", "Our list of phases has no other structure of this formula, so none was compared.", "r²SCAN puts grey tin, the reference for Sn, about 0.1 eV per atom too far below white tin, the metal (against the real difference in Mehl et al., arXiv:2010.07168). So a metal's formation energy can be about 0.1 eV too high for each Sn atom, as our fit to measured intermetallics also finds, with a wide scatter. That changes its energy above the hull only where elemental Sn is a competing phase."], "caution": "Some of these results are doubtful; see the notes after them.", "values": {"formation_energy_eV_per_atom": -0.733, "energy_above_hull_meV_per_atom": 0, "cohesive_energy_eV_per_atom": 4.37, "band_gap_eV": 0.0, "states_at_fermi_level_per_eV_per_atom": 0.92, "unenhanced_sommerfeld_coefficient_mJ_per_K2_per_mol_of_atoms": 2.17, "density_g_per_cm3": 5.46, "volume_Å3_per_atom": 22.0, "magnetic_order": "antiferromagnetic", "kind_of_order_is_decided_in_this_method": false, "net_moment_μB_per_formula_unit": 0.0, "formation_energy_with_spin_orbit_eV_per_atom": -0.733, "band_gap_with_spin_orbit_eV": 0.0, "states_at_fermi_level_with_spin_orbit_per_eV_per_atom": 0.92, "dimensions_of_bonding": 3, "is_polar": false, "nearest_neighbours_Å": {"Sc–Ga": 2.73, "Sc–Sn": 2.96, "Sc–Sc": 3.05}, "neighbours": {"Sc1": "8 Sc (2 at 3.05 and 6 at 3.58 Å) and 6 Sn at 3.09 Å", "Sc2": "2 Ga at 2.73 Å, 5 Sn (2 at 2.96, 1 at 3.04 and 2 at 3.24 Å) and 4 Sc at 3.58 Å", "Ga": "6 Sc at 2.73 Å and 2 Ga at 3.05 Å", "Sn": "9 Sc at 2.96 to 3.24 Å"}, "shortest_distances_of_other_pairs_Å": {"Sn–Sn": 3.62, "Ga–Sn": 3.69}, "lowest_mixture_of_other_formulas": [{"formula": "Sc5Sn3", "space_group": "P6_3/mcm", "share_of_atoms": 0.508, "formation_energy_eV_per_atom": -0.753, "structure_is_from": "the Materials Project"}, {"formula": "Sc6Sn5", "space_group": "Ibam", "share_of_atoms": 0.314, "formation_energy_eV_per_atom": -0.729, "structure_is_from": "the Materials Project"}, {"formula": "Sc3Ga5", "space_group": "Pnma", "share_of_atoms": 0.178, "formation_energy_eV_per_atom": -0.655, "structure_is_from": "the Materials Project"}], "energy_above_that_mixture_meV_per_atom": -5}, "structure": {"cell": {"a": 8.661, "c": 6.098}, "sites": [["Sc", "4d", "1/3", "2/3", 0], ["Sc", "6g", 0.2617, 0, 0.25], ["Ga", "2b", 0, 0, 0], ["Sn", "6g", 0.6126, 0, 0.25]], "relaxed_in": "r²SCAN", "before_relaxation": {"source": "a calculated one from the Open Quantum Materials Database", "space_group": "P6_3/mcm", "cell": {"a": 8.671, "c": 6.107}, "sites": [["Sc", "4d", "1/3", "2/3", 0], ["Sc", "6g", 0.2647, 0, 0.25], ["Ga", "2b", 0, 0, 0], ["Sn", "6g", 0.6135, 0, 0.25]]}}, "notes_on_the_results": {"notes": ["The relaxed crystal is itself among the listed phases, one from OQMD.", "The magnetic order is undecided, since the lowest states are too close to rank with confidence. DFT often gives a metal weak moments that the real one lacks, so this one's may not be real."]}, "run_times": {"relaxation_and_ground_state": ["The learned potential PET-MAD, first guess at the structure, which DFT may not use (18 atoms): 9 s on 4 vCPUs (Intel Xeon).", "r²SCAN single point, 2 runs (18 atoms): 13 s (175 k-points, light settings) and 26 s (36 k-points, spin-polarised) on 4 vCPUs (AMD EPYC).", "r²SCAN single point, 11 runs: from 11 s (18 atoms, 288 k-points) to 3.6 min (36 atoms, 100 k-points, spin-polarised, light settings) on 16 vCPUs (AMD EPYC), summing to 11 min.", "r²SCAN relaxation, 3 runs (18 atoms): from 16 s (288 k-points, 3 steps) to 80 s (288 k-points, spin-polarised, 4 steps) on 16 vCPUs (AMD EPYC), summing to 2.2 min.", "r²SCAN single point with band energies (18 atoms, 288 k-points, bands at 78 k-points, spin-polarised): 69 s on 16 vCPUs (AMD EPYC).", "r²SCAN single point with density of states (18 atoms, 80 k-points, 640-point k-mesh for the density of states, spin-polarised): 37 s on 16 vCPUs (AMD EPYC).", "r²SCAN+SOC single point with density of states (18 atoms, 80 k-points, 640-point k-mesh for the density of states): 1.8 min on 16 vCPUs (AMD EPYC).", "Together these used 4.5 vCPU-hours."]}}